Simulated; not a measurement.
{"formula": "Sr2Cu3O4Cl2", "space_group": "I4/mmm", "property": "relaxed structure and formation energy", "method": {"name": "r²SCAN", "program": "dft", "known_error": "On oxides and halides in our tests, it missed measured formation enthalpies by 0.07 eV per atom and volumes by 1% on average. Its competing phases and elements may have used any of our builds. Put on one zero, their energies agreed within 0.13 meV per atom in nine of ten, but about one magnetic run in fifty ended in another state."}, "notes": ["A learned potential took the relaxation's first steps, and DFT finished it. No distortion of lower symmetry was looked for, except any that an order of spins or orbitals brings, so the crystal may be unstable against one.", "The hull is built from a list of measured and predicted phases of these elements, in the same method. Most of those were relaxed by a learned potential and then loosely by DFT, which in a few left the potential's cell as it was.", "In our tests the cohesive energies of 22 transition metals missed by 0.4 eV per atom on average, and a compound carries its elements' errors in proportion.", "A label such as Cu1 counts that element's sites, in the structure's order.", "The formation energy is relative to fcc Sr (ferromagnetic in r²SCAN, unlike the real metal; the moments lower that metal by about 8 meV per Sr atom), fcc Cu, O₂ molecules and Cl₂ molecules.", "Our list of phases has no other structure of this formula, so none was compared.", "r²SCAN can choose the wrong magnetic order, or give one to a crystal that really has none."], "caution": "Some of these results are doubtful; see the notes after them.", "values": {"formation_energy_eV_per_atom": -1.773, "energy_above_hull_meV_per_atom": 23, "cohesive_energy_eV_per_atom": 4.43, "band_gap_eV": 0.18, "gap_is_direct": false, "least_direct_gap_eV": 1.25, "density_g_per_cm3": 4.4, "volume_Å3_per_atom": 17.18, "magnetic_order": "ferrimagnetic", "kind_of_order_is_decided_in_this_method": false, "net_moment_μB_per_formula_unit": 1.0, "dimensions_of_bonding": 3, "is_polar": false, "nearest_neighbours_Å": {"Cu–O": 1.92, "Sr–O": 2.6, "Sr–Cl": 3.07}, "neighbours": {"Sr": "4 O at 2.60 Å and 4 Cl at 3.07 Å", "Cu1": "4 O at 1.94 Å [CuO₄ square]", "Cu2": "4 O at 1.92 Å, 2 Cu at 2.72 Å and 2 Cl at 3.19 Å [CuO₄ square]", "O": "3 Cu (2 at 1.92 and 1 at 1.94 Å) and 2 Sr at 2.60 Å", "Cl": "4 Sr at 3.07 Å and 2 Cu at 3.19 Å"}, "shortest_distances_of_other_pairs_Å": {"Sr–Cu": 3.24, "Sr–Sr": 3.52}, "lowest_mixture_of_other_formulas": [{"formula": "Sr2CuO2Cl2", "space_group": "I4/mmm", "share_of_atoms": 0.636, "formation_energy_eV_per_atom": -2.382, "structure_is_from": "the Materials Project"}, {"formula": "CuO", "space_group": "C2/c", "share_of_atoms": 0.364, "formation_energy_eV_per_atom": -0.771, "structure_is_from": "the Materials Project"}], "energy_above_that_mixture_meV_per_atom": 23}, "measured": ["Measured at an unlisted temperature: a = 5.462 Å and c = 12.591 Å (Zeitschrift für Naturforschung B 31, 405, 1976; COD 2002173). The relaxed volume is 0.6% larger. In the measured cell, the relaxed fractional coordinates put every atom within 0.02 Å of its measured place.", "The measured magnetic order is antiferromagnetic, with a small spontaneous ferromagnetic moment, by magnetisation measurements (Chou et al., Physical Review Letters, 1997).", "The measured Néel temperature is 386 K, for the copper sublattice that orders first (quoted by Babkevich et al., arXiv:1704.04287, 2017).", "A real order can be non-collinear, or repeat over a longer distance than any of the few arrangements that are calculated.", "Measured: volume 17.07 Å³/atom (diffraction)."], "structure": {"cell": {"a": 5.442, "c": 12.76}, "sites": [["Sr", "4e", 0, 0, 0.3622], ["Cu", "2a", 0, 0, 0], ["Cu", "4c", 0, 0.5, 0], ["O", "8h", 0.2515, 0.2515, 0], ["Cl", "4d", 0, 0.5, 0.25]], "relaxed_in": "r²SCAN", "before_relaxation": {"source": "a measured one from the Crystallography Open Database", "space_group": "I4/mmm", "cell": {"a": 5.462, "c": 12.591}, "sites": [["Sr", "4e", 0, 0, 0.362], ["Cu", "2a", 0, 0, 0], ["Cu", "4c", 0, 0.5, 0], ["O", "8h", 0.25, 0.25, 0], ["Cl", "4d", 0, 0.5, 0.25]]}}, "notes_on_the_results": {"notes": ["Through its 4 O and 4 Cl, Sr shares faces with 1 Sr and 4 Cu, edges with 4 Sr, and corners with 4 Sr and 8 Cu. Through its 4 O, Cu1 shares edges with 4 Cu, and corners with 8 Sr. Through its 4 O and 2 Cl, Cu2 shares faces with 4 Sr, edges with 2 Cu, and corners with 4 Sr and 6 Cu (Cu–O/Cl–Cu 179 to 180°).", "The relaxed crystal is itself among the listed phases, one from the Materials Project, and the Materials Project or the COD lists a sample in its space group.", "The magnetic order is undecided, since the lowest states are too close to rank with confidence.", "The band gap is indirect, from the zone-boundary point k = (0, 0, 1) to the zone-boundary point k = (0.5, 0.5, 0.5). Both edges of the gap belong to the majority spin. The least direct gap within one spin lies at the zone-boundary point k = (0.5, 0, 0.5). Here k is in the reciprocal axes of the conventional cell.", "Without a U, the gap in r²SCAN of a compound with moments on an open d shell can be several times too narrow."]}, "run_times": {"relaxation_and_ground_state": ["r²SCAN single point, 12 runs: from 6 s (11 atoms, 147 k-points, light settings) to 39 s (22 atoms, 72 k-points, spin-polarised, light settings) on 4 vCPUs (AMD EPYC), summing to 3.3 min.", "r²SCAN single point, 5 runs (spin-polarised): from 9 s (11 atoms, 147 k-points, light settings) to 20 s (22 atoms, 72 k-points, light settings) on 16 vCPUs (AMD EPYC), summing to 75 s.", "r²SCAN relaxation, 3 runs (spin-polarised, 5 steps): from 13 s (11 atoms, 200 k-points) to 20 s (22 atoms, 100 k-points) on 16 vCPUs (AMD EPYC), summing to 47 s.", "r²SCAN single point (11 atoms, 512 k-points, spin-polarised): 33 s on 16 vCPUs (AMD EPYC).", "r²SCAN single point with band energies, 2 runs (11 atoms, 200 k-points, spin-polarised): 13 s (bands at 22 k-points) and 16 s (bands at 117 k-points) on 16 vCPUs (AMD EPYC).", "Together these used 62 vCPU-minutes."]}}